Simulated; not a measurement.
{"formula": "Mg2Zn3Ga8", "space_group": "C2/m", "property": "relaxed structure and formation energy", "method": {"name": "r²SCAN", "program": "dft", "known_error": "On alloys and other crystals with few anions or none in our tests, it missed measured formation enthalpies by 0.05 eV per atom and volumes by 1.5% on average. Its competing phases and elements may have used any of our builds. Put on one zero, their energies agreed within 0.13 meV per atom in nine of ten, but about one magnetic run in fifty ended in another state."}, "notes": ["The hull is built from a list of measured and predicted phases of these elements, in the same method. Most of those were relaxed by a learned potential and then loosely by DFT, which in a few left the potential's cell as it was.", "The states at the Fermi level are averaged over about 0.1 eV.", "A label such as Zn1 counts that element's sites, in the structure's order.", "The formation energy is relative to hcp Mg, hcp Zn and α-Ga.", "Our list of phases has no other structure of this formula, so none was compared."], "values": {"formation_energy_eV_per_atom": 0.004, "energy_above_hull_meV_per_atom": 81, "cohesive_energy_eV_per_atom": 2.35, "band_gap_eV": 0.0, "states_at_fermi_level_per_eV_per_atom": 0.25, "unenhanced_sommerfeld_coefficient_mJ_per_K2_per_mol_of_atoms": 0.58, "density_g_per_cm3": 5.56, "volume_Å3_per_atom": 18.42, "magnetic_order": "none", "dimensions_of_bonding": 3, "is_polar": false, "nearest_neighbours_Å": {"Zn–Ga": 2.53, "Ga–Ga": 2.56, "Mg–Ga": 2.8}, "neighbours": {"Mg": "10 Ga at 2.80 to 3.26 Å, 3 Zn (2 at 3.17 and 1 at 3.21 Å) and 1 Mg at 3.37 Å", "Zn1": "8 Ga (2 at 2.53, 4 at 2.57 and 2 at 3.11 Å) and 2 Mg at 3.21 Å", "Zn2": "6 Ga (2 at 2.57, 2 at 2.65 and 2 at 2.74 Å) and 2 Mg at 3.17 Å", "Ga1": "3 Zn (1 at 2.53 and 2 at 2.65 Å), 3 Ga (1 at 2.56 and 2 at 3.03 Å) and 2 Mg at 2.80 and 3.26 Å", "Ga2": "4 Ga (3 at 2.56 and 1 at 2.64 Å), 3 Zn (2 at 2.74 and 1 at 3.11 Å) and 2 Mg at 3.09 and 3.13 Å", "Ga3": "4 Ga (2 at 2.56, 1 at 2.61 and 1 at 3.03 Å), 2 Zn at 2.57 Å and 3 Mg (1 at 2.89, 1 at 2.96 and 1 at 3.18 Å)"}, "shortest_distances_of_other_pairs_Å": {"Zn–Zn": 3.95}, "lowest_mixture_of_other_formulas": [{"formula": "Mg2Ga5", "space_group": "I4/mmm", "share_of_atoms": 0.392, "formation_energy_eV_per_atom": -0.137, "structure_is_from": "the Materials Project"}, {"formula": "Ga", "share_of_atoms": 0.336}, {"formula": "Mg2Zn11", "space_group": "Pm-3", "share_of_atoms": 0.273, "formation_energy_eV_per_atom": -0.084, "structure_is_from": "the Materials Project"}], "energy_above_that_mixture_meV_per_atom": 81}, "structure": {"cell": {"a": 8.445, "b": 8.765, "c": 7.267, "beta": 117.04}, "sites": [["Mg", "4i", 0.2848, 0, 0.8211], ["Zn", "2a", 0, 0, 0], ["Zn", "4h", 0, 0.2256, 0.5], ["Ga", "4i", 0.1487, 0, 0.391], ["Ga", "4i", 0.4062, 0, 0.2965], ["Ga", "8j", 0.0816, 0.2527, 0.8847]], "relaxed_in": "r²SCAN", "before_relaxation": {"source": "a calculated one from the Alexandria database", "space_group": "C2/m", "cell": {"a": 8.401, "b": 9.02, "c": 7.471, "beta": 118.29}, "sites": [["Mg", "4i", 0.2805, 0, 0.8247], ["Zn", "2a", 0, 0, 0], ["Zn", "4h", 0, 0.2215, 0.5], ["Ga", "4i", 0.1606, 0, 0.3986], ["Ga", "4i", 0.419, 0, 0.2943], ["Ga", "8j", 0.0752, 0.2498, 0.879]]}}, "notes_on_the_results": {"notes": ["DFT reaches this structure both by itself and after a learned potential has taken the relaxation's first steps. No distortion of lower symmetry was looked for, except any that an order of spins or orbitals brings, so the crystal may be unstable against one.", "No moments survive from a start with parallel spins.", "Its electrons could fill whole bands, but these overlap the next by at least 1.77 eV."]}, "run_times": {"relaxation_and_ground_state": ["The learned potential PET-MAD, first guess at the structure, which DFT may not use (13 atoms): 13 s on 4 vCPUs (Intel Xeon).", "r²SCAN single point, 3 runs (13 atoms): from 13 s (144 k-points, light settings) to 16 s (36 k-points, spin-polarised) on 4 vCPUs (AMD EPYC), summing to 44 s.", "r²SCAN single point, 2 runs (13 atoms): 8 s (144 k-points, spin-polarised, light settings) and 11 s (360 k-points) on 16 vCPUs (AMD EPYC).", "r²SCAN relaxation, 3 runs (13 atoms): from 8 s (60 k-points, 5 steps) to 26 s (360 k-points, 5 steps) on 16 vCPUs (AMD EPYC), summing to 48 s.", "r²SCAN single point with band energies (13 atoms, 200 k-points, bands at 277 k-points): 21 s on 16 vCPUs (AMD EPYC).", "Together these used 27 vCPU-minutes."]}}